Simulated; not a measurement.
{"formula": "FrCo5Se8", "space_group": "C2/m", "property": "relaxed structure and formation energy", "method": {"name": "r²SCAN", "program": "dft", "known_error": "On compounds other than oxides and halides in our tests, it missed measured formation enthalpies by 0.06 eV per atom and volumes by 1.6% on average."}, "notes": ["DFT took every step of the relaxation. No distortion of lower symmetry was looked for, except any that an order of spins or orbitals brings, so the crystal may be unstable against one.", "The values with spin–orbit coupling rest on a further run, with no atom moved. All the others leave it out.", "The hull is built from a list of measured and predicted phases of these elements, in the same method. Most of those were relaxed by a learned potential and then loosely by DFT, which in a few left the potential's cell as it was.", "A label such as Co1 counts that element's sites, in the structure's order.", "Our list of phases has no other structure of this formula, so none was compared.", "Nearly all the compounds of Fr from which the hull is built are copies of like elements' compounds, so a missing competing phase is likelier than usual.", "Francium has no stable isotope, so this crystal is radioactive."], "caution": "Some of these results are doubtful; see the notes after them.", "structure": {"cell": {"a": 18.383, "b": 3.559, "c": 8.669, "beta": 105.2}, "sites": [["Fr", "2a", 0, 0, 0], ["Co", "2d", 0, 0.5, 0.5], ["Co", "4i", 0.1618, 0, 0.4885], ["Co", "4i", 0.2053, 0, 0.8257], ["Se", "4i", 0.0754, 0, 0.6425], ["Se", "4i", 0.2591, 0, 0.3436], ["Se", "4i", 0.3218, 0, 0.0179], ["Se", "4i", 0.4084, 0, 0.6508]], "relaxed_in": "r²SCAN", "before_relaxation": {"source": "a guess, made by putting other elements into another crystal's structure, with its cell estimated from like compounds, by learned potentials and a fit to DFT's volumes", "space_group": "C2/m", "cell": {"a": 18.38, "b": 3.554, "c": 8.578, "beta": 105.09}, "sites": [["Fr", "2a", 0, 0, 0], ["Co", "2d", 0, 0.5, 0.5], ["Co", "4i", 0.1615, 0, 0.4877], ["Co", "4i", 0.2048, 0, 0.8286], ["Se", "4i", 0.0749, 0, 0.6464], ["Se", "4i", 0.2596, 0, 0.3438], ["Se", "4i", 0.3236, 0, 0.014], ["Se", "4i", 0.4091, 0, 0.6547]]}}, "values": {"formation_energy_eV_per_atom": -0.423, "energy_above_hull_meV_per_atom": 35, "band_gap_eV": 0.0, "states_at_fermi_level_per_eV_per_atom": 0.08, "unenhanced_sommerfeld_coefficient_mJ_per_K2_per_mol_of_atoms": 0.2, "density_g_per_cm3": 6.97, "volume_Å3_per_atom": 19.55, "magnetic_order": "none", "formation_energy_with_spin_orbit_eV_per_atom": -0.424, "band_gap_with_spin_orbit_eV": 0.0, "states_at_fermi_level_with_spin_orbit_per_eV_per_atom": 0.12, "dimensions_of_bonding": 3, "is_polar": false, "nearest_neighbours_Å": {"Co–Se": 2.33, "Fr–Se": 3.53}, "neighbours": {"Fr": "10 Se (4 at 3.53, 2 at 3.71 and 4 at 3.77 Å) and 2 Fr at 3.56 Å", "Co1 and Co2": "6 Se at 2.33 to 2.51 Å [CoSe₆ octahedron, angles 83 to 99°]", "Co3": "6 Se (1 at 2.34, 2 at 2.37 and 3 at 2.50 Å) [CoSe₆ octahedron, angles 83 to 97°]", "Se1": "4 Co (1 at 2.33, 2 at 2.39 and 1 at 2.50 Å) and 1 Fr at 3.71 Å", "Se2": "5 Co (1 at 2.44, 2 at 2.50 and 2 at 2.51 Å)", "Se3 and Se4": "3 Co at 2.34 to 2.39 Å and 2 Fr at 3.53 to 3.77 Å"}, "shortest_distances_of_other_pairs_Å": {"Co–Co": 2.82}, "lowest_mixture_of_other_formulas": [{"formula": "CoSe2", "space_group": "Pnnm", "share_of_atoms": 0.429, "formation_energy_eV_per_atom": -0.335, "structure_is_from": "the Materials Project"}, {"formula": "Fr2Co3Se4", "space_group": "Ibam", "share_of_atoms": 0.321, "formation_energy_eV_per_atom": -0.714, "structure_is_by_analogy": true}, {"formula": "Co3Se4", "space_group": "Fd-3m", "share_of_atoms": 0.25, "formation_energy_eV_per_atom": -0.339, "structure_is_from": "the Materials Project"}], "energy_above_that_mixture_meV_per_atom": 35}, "notes_on_the_results": {"notes": ["The states at the Fermi level are averaged over about 0.1 eV. Its bands overlap so little that this average may be what gives it most of them, so they and the Sommerfeld coefficient are only rough.", "Through its 6 Se, Co1 shares edges with 6 Co, and corners with 4 Co (Co–Se–Co 131°). Through its 6 Se, Co2 shares a face with 1 Co, edges with 6 Co, and corners with 4 Co (Co–Se–Co 130°). Through its 6 Se, Co3 shares a face with 1 Co, edges with 4 Co, and corners with 6 Co (Co–Se–Co 130 to 131°). That count leaves out Fr.", "The formation energy is relative to bcc Fr (a calculated form, as the solid has never been made), ferromagnetic fcc Co (lower in r²SCAN than its usual form) and trigonal Se.", "The relaxed crystal is itself among the listed phases, one built by analogy with a form of CsCo₅Se₈.", "This is the lowest state found from 13 collinear starts. With the two compared states relaxed and with the full k-points, this state lies 188 meV per magnetic atom below parallel spins. Of the final runs with clear moments, the lowest is antiferromagnetic, with moments of up to 1.9 μB, and lies 182 meV per magnetic atom above the ground state. The atoms that count as magnetic here are 2/5 of the Co.", "It has no gap, as the valence and conduction bands overlap, by at least 0.03 eV.", "With spin–orbit coupling it has no gap, as the valence and conduction bands overlap by at least 0.12 eV. Without it there is none, as they overlap by at least 0.03 eV. The two overlaps come from different k-points, so a change in them needn't all be the coupling's.", "Its bands, in r²SCAN, touch or overlap only slightly, and that functional can close a real gap."]}, "run_times": {"relaxation_and_ground_state": ["r²SCAN single point (14 atoms, 40 k-points, spin-polarised): 18 min on 4 vCPUs (Intel Xeon).", "r²SCAN single point, 17 runs: from 22 s (14 atoms, 192 k-points, light settings) to 17 min (14 atoms, 192 k-points, spin-polarised, light settings) on 16 vCPUs (Intel Xeon), summing to 86 min.", "r²SCAN relaxation, 4 runs (14 atoms, spin-polarised): from 3.7 min (150 k-points, 7 steps) to 17 min (144 k-points, 10 steps) on 16 vCPUs, summing to 39 min.", "r²SCAN single point with band energies, 2 runs (14 atoms, 192 k-points): 38 s (bands at 13 k-points) and 50 s (bands at 237 k-points) on 16 vCPUs (Intel Xeon).", "r²SCAN single point with density of states (14 atoms, 80 k-points, 640-point k-mesh for the density of states): 22 s on 16 vCPUs (Intel Xeon).", "r²SCAN+SOC single point with density of states (14 atoms, 80 k-points, 640-point k-mesh for the density of states): 5.5 min on 16 vCPUs (AMD EPYC).", "r²SCAN+SOC single point with band energies (14 atoms, 80 k-points, bands at 12 k-points): 3.4 min on 16 vCPUs (Intel Xeon).", "Together these used 38 vCPU-hours."]}}